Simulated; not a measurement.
{"material": "amorphous Sc₀.₆Zr₀.₄O₁.₇ on monolayer MoS₂", "family": "amorphous insulators on monolayer channels", "design": {"channel": "MoS2", "host": "Sc", "guest": "Zr", "share": 0.4, "nitrogen": 0}, "what": "one periodic stack of amorphous Sc₀.₆Zr₀.₄O₁.₇ and monolayer MoS₂, with two interfaces", "formula": "Mo12Sc26Zr17H8O77S24", "method": "A stack is periodic, with one perfect trigonal prismatic sheet of 12 formula units between the two faces of a film of the insulator. The film was melted and quenched alone by the learned potential PET-MAD, with every mass set to 25 u, and four hydrogens on each face, which extra anions balance (two H₂O in an oxide). Restraints kept it within 21 Å, the anions apart, and each hydrogen on an anion near its face. That potential, with D3's dispersion, laid the sheet on the film and set the stack's height. Then r²SCAN+rVV10 relaxed its atoms for up to about eight steps at Γ, and r²SCAN at one other k-point lined up the sheet and the film's middle by the potentials at their atoms. The insulator's edges are medians over 6 cells of the glass alone, which PET-MAD quenched and r²SCAN relaxed. They are from PBE0 with 1/ε∞ of exact exchange, in one snapshot of PET-MAD's zero-point and 300 K vibrations. The sheet is cut from the 2H crystal, as r²SCAN+rVV10 relaxes that. Its edges are the free sheet's in HSE06, each moved as spin–orbit coupling moves r²SCAN's. The code is our DFT code, but for the crystal, the spin–orbit shifts and the glass's ε∞, which are VASP's.", "check_against_measurements": {"summary": "This method failed its check, against 20 barriers for holes by photoemission on MoS₂ and WS₂ of one or more layers. A change of insulator was 1.31 eV off (root mean square), where 0.5 was allowed and predicting no change gives 1.28. The values were 1.0 eV off, and the worst, one each of TiO₂ and ZnO, 2.5 eV. Three changes of channel on silica were 0.95 eV off, against 0.57. Six conduction edges by internal photoemission were from 0.4 eV too low to 1.4 eV too high. These figures are from before hydrogen was tethered to the anions in the melt. The channel's gap, which the barrier for electrons subtracts, is unchecked, as are the density, the permittivity and the bonds.", "properties": {}}, "caveats": ["The barriers rest on the dipoles of the film's faces, which the potential and the assumed amount of hydrogen set, and the standard errors leave that out. The potential feels no long-range field, and nothing keeps a film unpolarised. So a stack's barriers are for the film's middle, between faces whose own can differ by 2 eV. An insulator that is grown on a sheet may meet it quite differently, and its screening of the sheet's gap isn't included.", "A stack has a gap if r²SCAN gives it over 0.3 eV at its one k-point. The others are averaged in, and the mean is unsound if they are the majority.", "By our own rule, a cell is partly crystallised if its cations' strongest Bragg peak is over half a perfect crystal's. Glassy ones have 0.15 to 0.4 of it, and some lie between.", "The hybrid's gaps of these glasses can miss those of real films by about 2 eV either way. Silica's is 9.9 eV against a measured 8.9 (Afanas'ev and Stesmans, 2000).", "The quick quench leaves defects in some films, such as molecules of water, or silicon with under four anions."], "this_stack": {"electron_barrier_ev": 2.16, "hole_barrier_ev": 1.388, "r2scan_gap_at_one_k_point_ev": 2.12}, "mean_of_all_stacks": {"electron_barrier_ev": 2.392, "hole_barrier_ev": 1.156, "percent_with_a_gap": 100.0}, "partly_crystallised": false, "strongest_bragg_peak_of_the_cations": 0.239, "closest_pair_across_without_hydrogen": {"atoms": "S–O", "angstrom": 3.03}, "hydrogens_on_no_anion": 0, "oxygens_with_two_or_more_hydrogens": 0, "quench_ps": 13.8, "structure_from_learned_potential": {"lattice_angstrom": [[11.0, 0.0, 0.0], [-5.5, 9.526, 0.0], [0.0, 0.0, 25.049]], "sites_fractional": [["Mo", 0.151, 0.6692, 0.0645], ["S", 0.818, 0.3351, 0.0032], ["S", 0.8191, 0.3372, 0.1274], ["Mo", 0.3171, 0.0013, 0.0655], ["S", 0.9849, 0.6698, 0.0028], ["S", 0.9853, 0.6691, 0.127], ["Mo", 0.1506, 0.1682, 0.0658], ["S", 0.8193, 0.837, 0.0032], ["S", 0.8183, 0.8356, 0.1275], ["Mo", 0.3167, 0.5013, 0.0641], ["S", 0.9846, 0.168, 0.0037], ["S", 0.9845, 0.1693, 0.1277], ["Mo", 0.4841, 0.836, 0.0642], ["S", 0.1499, 0.5014, 0.0025], ["S", 0.1505, 0.5026, 0.1261], ["Mo", 0.4851, 0.3363, 0.0655], ["S", 0.151, 0.0022, 0.0036], ["S", 0.151, 0.0018, 0.1278], ["Mo", 0.652, 0.6697, 0.0645], ["S", 0.3174, 0.3337, 0.0033], ["S", 0.3184, 0.3365, 0.1273], ["Mo", 0.8183, 0.0021, 0.0658], ["S", 0.4846, 0.669, 0.0021], ["S", 0.4823, 0.6688, 0.1255], ["Mo", 0.6523, 0.1691, 0.0659], ["S", 0.3175, 0.8362, 0.0025], ["S", 0.3176, 0.8345, 0.1267], ["Mo", 0.8196, 0.5029, 0.0648], ["S", 0.4852, 0.1698, 0.0044], ["S", 0.4844, 0.1692, 0.1276], ["Mo", 0.9847, 0.8353, 0.0655], ["S", 0.6518, 0.502, 0.003], ["S", 0.6536, 0.504, 0.1266], ["Mo", 0.9839, 0.3347, 0.0651], ["S", 0.6533, 0.0034, 0.0033], ["S", 0.6499, 0.0005, 0.1275], ["Sc", 0.9958, 0.5068, 0.5828], ["Zr", 0.3752, 0.6735, 0.7534], ["Sc", 0.999, 0.935, 0.3576], ["O", 0.0018, 0.8869, 0.547], ["Zr", 0.5554, 0.009, 0.8242], ["Sc", 0.3995, 0.2463, 0.4873], ["O", 0.0106, 0.2832, 0.3298], ["O", 0.6653, 0.1683, 0.2352], ["O", 0.7762, 0.3799, 0.7828], ["O", 0.4692, 0.6461, 0.5368], ["O", 0.831, 0.9439, 0.3296], ["O", 0.2071, 0.9292, 0.6924], ["O", 0.5583, 0.5876, 0.334], ["O", 0.0335, 0.663, 0.7826], ["O", 0.5329, 0.9004, 0.5349], ["O", 0.6857, 0.7629, 0.6202], ["Zr", 0.3977, 0.7235, 0.3803], ["O", 0.9961, 0.1212, 0.6374], ["O", 0.3042, 0.4034, 0.643], ["Sc", 0.848, 0.1185, 0.3674], ["O", 0.5423, 0.3945, 0.2399], ["Zr", 0.4784, 0.6053, 0.6178], ["O", 0.9827, 0.7894, 0.3011], ["Zr", 0.4319, 0.4709, 0.2721], ["Zr", 0.6474, 0.3147, 0.2757], ["O", 0.5963, 0.4151, 0.4795], ["O", 0.2044, 0.0682, 0.4903], ["O", 0.6064, 0.6729, 0.2323], ["Sc", 0.9895, 0.0208, 0.4752], ["O", 0.4909, 0.4072, 0.7974], ["O", 0.375, 0.7204, 0.6196], ["O", 0.5145, 0.6843, 0.6994], ["O", 0.2873, 0.464, 0.7638], ["O", 0.986, 0.1571, 0.5312], ["Sc", 0.8734, 0.2335, 0.4864], ["O", 0.7766, 0.0167, 0.7103], ["Sc", 0.5818, 0.5068, 0.4085], ["O", 0.6136, 0.0954, 0.6609], ["Sc", 0.843, 0.1941, 0.6487], ["Zr", 0.2092, 0.9576, 0.5607], ["O", 0.8016, 0.0373, 0.4497], ["Sc", 0.0584, 0.4814, 0.3118], ["Sc", 0.3312, 0.4942, 0.4845], ["Sc", 0.7032, 0.3759, 0.5344], ["O", 0.5188, 0.6469, 0.4338], ["Sc", 0.6004, 0.1012, 0.4229], ["O", 0.2826, 0.8166, 0.3724], ["O", 0.9984, 0.8698, 0.4306], ["O", 0.4945, 0.2205, 0.5594], ["O", 0.0936, 0.1596, 0.7431], ["O", 0.7438, 0.5154, 0.7069], ["Sc", 0.6701, 0.7743, 0.3009], ["O", 0.2042, 0.0015, 0.354], ["O", 0.3081, 0.3024, 0.3191], ["Sc", 0.1987, 0.8409, 0.3037], ["O", 0.6051, 0.3625, 0.3589], ["O", 0.4128, 0.8556, 0.7101], ["O", 0.2592, 0.5273, 0.3505], ["Zr", 0.1796, 0.3219, 0.3768], ["O", 0.4619, 0.2476, 0.6888], ["O", 0.3414, 0.8977, 0.2504], ["Zr", 0.7973, 0.633, 0.6395], ["O", 0.7905, 0.8254, 0.5032], ["O", 0.4962, 0.041, 0.8924], ["O", 0.9318, 0.8448, 0.6526], ["O", 0.5115, 0.1227, 0.7712], ["Sc", 0.4256, 0.0455, 0.6963], ["O", 0.7946, 0.6011, 0.4201], ["Zr", 0.9293, 0.5042, 0.7333], ["O", 0.042, 0.3714, 0.6252], ["O", 0.8123, 0.2699, 0.4132], ["O", 0.3038, 0.6661, 0.4595], ["O", 0.4588, 0.8023, 0.8148], ["O", 0.5865, 0.4923, 0.6142], ["O", 0.177, 0.5902, 0.7117], ["O", 0.9105, 0.4375, 0.5028], ["Zr", 0.3212, 0.7416, 0.5421], ["O", 0.6571, 0.0869, 0.3448], ["Sc", 0.8874, 0.136, 0.7666], ["O", 0.361, 0.3516, 0.4247], ["O", 0.3762, 0.9718, 0.6111], ["O", 0.3218, 0.919, 0.5064], ["Zr", 0.5336, 0.001, 0.2771], ["O", 0.176, 0.5168, 0.5411], ["Sc", 0.4208, 0.2963, 0.6186], ["O", 0.5156, 0.8121, 0.31], ["Sc", 0.8171, 0.4447, 0.3829], ["O", 0.8466, 0.4359, 0.3029], ["O", 0.1221, 0.6478, 0.2636], ["O", 0.0264, 0.5446, 0.3819], ["Sc", 0.1591, 0.3946, 0.7033], ["O", 0.2166, 0.1225, 0.6092], ["O", 0.8369, 0.5858, 0.5619], ["Sc", 0.0898, 0.5447, 0.4562], ["O", 0.6696, 0.1752, 0.5023], ["Zr", 0.5918, 0.342, 0.7544], ["Sc", 0.2204, 0.7598, 0.6621], ["O", 0.757, 0.0793, 0.8241], ["Zr", 0.8956, 0.7051, 0.4889], ["O", 0.1524, 0.7383, 0.583], ["O", 0.319, 0.3452, 0.5382], ["O", 0.1229, 0.3748, 0.4483], ["O", 0.4253, 0.1183, 0.4266], ["O", 0.9463, 0.3148, 0.7241], ["O", 0.4683, 0.1373, 0.3009], ["Sc", 0.388, 0.1938, 0.3579], ["O", 0.7815, 0.303, 0.5956], ["Sc", 0.2233, 0.9174, 0.4355], ["O", 0.2701, 0.4851, 0.2406], ["Zr", 0.6164, 0.8264, 0.4814], ["O", 0.041, 0.1168, 0.3984], ["O", 0.9709, 0.5945, 0.6556], ["Sc", 0.0941, 0.0204, 0.6785], ["O", 0.7353, 0.0213, 0.5993], ["Sc", 0.8633, 0.935, 0.5917], ["Sc", 0.6054, 0.8932, 0.6696], ["Zr", 0.1375, 0.2787, 0.5846], ["O", 0.5377, 0.8971, 0.4232], ["Zr", 0.5773, 0.0799, 0.5775], ["O", 0.0809, 0.7212, 0.4766], ["H", 0.2397, 0.4682, 0.2039], ["H", 0.9323, 0.697, 0.2857], ["H", 0.1958, 0.6729, 0.2377], ["H", 0.6487, 0.6631, 0.2001], ["H", 0.9894, 0.675, 0.8137], ["H", 0.1711, 0.197, 0.768], ["H", 0.4162, 0.4286, 0.7886], ["H", 0.5, 0.104, 0.9198]]}, "structure_after_r2scan": {"lattice_angstrom": [[11.0, 0.0, 0.0], [-5.5, 9.526, 0.0], [0.0, 0.0, 25.049]], "sites_fractional": [["Mo", 0.1339, 0.6854, 0.0624], ["S", 0.8001, 0.3508, 0.0005], ["S", 0.8006, 0.3523, 0.1254], ["Mo", 0.3003, 0.018, 0.0629], ["S", 0.9671, 0.6854, 0.0002], ["S", 0.9676, 0.685, 0.1251], ["Mo", 0.1338, 0.1849, 0.0632], ["S", 0.8008, 0.8524, 0.0005], ["S", 0.8, 0.8509, 0.1252], ["Mo", 0.3003, 0.5181, 0.0621], ["S", 0.9671, 0.1846, 0.0008], ["S", 0.9671, 0.1851, 0.1257], ["Mo", 0.4664, 0.8516, 0.0619], ["S", 0.1329, 0.5176, 0.0002], ["S", 0.1339, 0.5187, 0.1246], ["Mo", 0.4674, 0.3517, 0.063], ["S", 0.1337, 0.0185, 0.0007], ["S", 0.1338, 0.0178, 0.1255], ["Mo", 0.6334, 0.6854, 0.0623], ["S", 0.3004, 0.3506, 0.0005], ["S", 0.3013, 0.3523, 0.1252], ["Mo", 0.8004, 0.0182, 0.0633], ["S", 0.4667, 0.6848, 0.9995], ["S", 0.4655, 0.6854, 0.124], ["Mo", 0.634, 0.1847, 0.0633], ["S", 0.2998, 0.852, 0.9998], ["S", 0.3003, 0.8511, 0.1247], ["Mo", 0.8011, 0.5185, 0.0625], ["S", 0.4676, 0.1854, 0.0011], ["S", 0.4671, 0.1846, 0.1256], ["Mo", 0.9671, 0.8516, 0.0629], ["S", 0.6337, 0.5181, 0.0003], ["S", 0.635, 0.5194, 0.1244], ["Mo", 0.9666, 0.3512, 0.0629], ["S", 0.6353, 0.019, 0.0006], ["S", 0.6321, 0.0162, 0.1252], ["Sc", 0.0042, 0.502, 0.583], ["Zr", 0.3817, 0.6683, 0.7545], ["Sc", 0.0036, 0.9296, 0.3578], ["O", 0.0085, 0.8822, 0.5472], ["Zr", 0.5577, 0.003, 0.8247], ["Sc", 0.4059, 0.2413, 0.4878], ["O", 0.0147, 0.2768, 0.331], ["O", 0.6639, 0.1706, 0.2342], ["O", 0.7832, 0.3729, 0.783], ["O", 0.4755, 0.6419, 0.5377], ["O", 0.8335, 0.9362, 0.3305], ["O", 0.2148, 0.9257, 0.6924], ["O", 0.5628, 0.5883, 0.3352], ["O", 0.0364, 0.6569, 0.7852], ["O", 0.5399, 0.8965, 0.5356], ["O", 0.6924, 0.7593, 0.6211], ["Zr", 0.4077, 0.7202, 0.3803], ["O", 0.0024, 0.1151, 0.6381], ["O", 0.3111, 0.399, 0.6438], ["Sc", 0.8511, 0.1113, 0.3682], ["O", 0.5363, 0.399, 0.2439], ["Zr", 0.4856, 0.602, 0.6187], ["O", 0.9834, 0.7793, 0.3039], ["Zr", 0.4192, 0.4696, 0.2769], ["Zr", 0.6469, 0.3177, 0.2754], ["O", 0.6021, 0.4122, 0.4807], ["O", 0.2104, 0.0634, 0.4909], ["O", 0.5814, 0.6637, 0.2311], ["Sc", 0.9952, 0.0156, 0.4756], ["O", 0.5012, 0.4039, 0.8004], ["O", 0.3783, 0.7132, 0.6207], ["O", 0.5207, 0.68, 0.7001], ["O", 0.2956, 0.4595, 0.7645], ["O", 0.9934, 0.1529, 0.5318], ["Sc", 0.8808, 0.2305, 0.4872], ["O", 0.7849, 0.0138, 0.7115], ["Sc", 0.5915, 0.5039, 0.4093], ["O", 0.6215, 0.092, 0.6616], ["Sc", 0.8506, 0.1902, 0.6493], ["Zr", 0.2158, 0.9526, 0.5614], ["O", 0.8075, 0.0336, 0.4506], ["Sc", 0.0664, 0.4726, 0.3072], ["Sc", 0.3385, 0.4901, 0.4851], ["Sc", 0.7098, 0.3719, 0.5351], ["O", 0.5249, 0.6411, 0.435], ["Sc", 0.6067, 0.097, 0.4244], ["O", 0.2896, 0.8108, 0.373], ["O", 0.0046, 0.8646, 0.431], ["O", 0.5018, 0.2167, 0.5601], ["O", 0.0981, 0.1565, 0.7437], ["O", 0.7513, 0.5115, 0.708], ["Sc", 0.673, 0.7697, 0.2987], ["O", 0.2098, 0.996, 0.3552], ["O", 0.3069, 0.293, 0.3203], ["Sc", 0.2019, 0.8348, 0.3053], ["O", 0.6122, 0.3609, 0.3591], ["O", 0.4205, 0.8523, 0.7112], ["O", 0.275, 0.5215, 0.3481], ["Zr", 0.1819, 0.3157, 0.3784], ["O", 0.4704, 0.2445, 0.6898], ["O", 0.3465, 0.8943, 0.2522], ["Zr", 0.805, 0.6284, 0.6401], ["O", 0.7969, 0.8192, 0.5028], ["O", 0.4941, 0.0381, 0.893], ["O", 0.9403, 0.8404, 0.6524], ["O", 0.5184, 0.1195, 0.7719], ["Sc", 0.4332, 0.0416, 0.6968], ["O", 0.8039, 0.5935, 0.4205], ["Zr", 0.9365, 0.5006, 0.7344], ["O", 0.05, 0.3662, 0.6254], ["O", 0.8195, 0.2654, 0.4139], ["O", 0.3111, 0.6621, 0.4595], ["O", 0.4644, 0.7965, 0.8163], ["O", 0.5937, 0.4884, 0.6155], ["O", 0.1838, 0.5861, 0.7132], ["O", 0.918, 0.4349, 0.5028], ["Zr", 0.3277, 0.7379, 0.5426], ["O", 0.6612, 0.0845, 0.3457], ["Sc", 0.8926, 0.1333, 0.7682], ["O", 0.3679, 0.3461, 0.4249], ["O", 0.3841, 0.967, 0.6118], ["O", 0.3294, 0.916, 0.5072], ["Zr", 0.5393, 0.0032, 0.2778], ["O", 0.1816, 0.5151, 0.5407], ["Sc", 0.4281, 0.2928, 0.6195], ["O", 0.5232, 0.8123, 0.3102], ["Sc", 0.8276, 0.44, 0.3809], ["O", 0.8508, 0.4298, 0.3008], ["O", 0.1216, 0.6461, 0.2625], ["O", 0.0374, 0.5365, 0.3791], ["Sc", 0.1661, 0.39, 0.704], ["O", 0.2237, 0.1183, 0.6101], ["O", 0.8443, 0.5813, 0.5626], ["Sc", 0.0973, 0.5424, 0.4553], ["O", 0.677, 0.1725, 0.5031], ["Zr", 0.5997, 0.3388, 0.7552], ["Sc", 0.2279, 0.7552, 0.6627], ["O", 0.7594, 0.0768, 0.8252], ["Zr", 0.9026, 0.7002, 0.4893], ["O", 0.1586, 0.7351, 0.5836], ["O", 0.3258, 0.3407, 0.5388], ["O", 0.1304, 0.3719, 0.4492], ["O", 0.4316, 0.114, 0.4275], ["O", 0.9527, 0.3101, 0.7242], ["O", 0.4726, 0.1375, 0.3015], ["Sc", 0.3922, 0.1908, 0.3594], ["O", 0.7896, 0.2986, 0.5959], ["Sc", 0.229, 0.9133, 0.4359], ["O", 0.2421, 0.4681, 0.2456], ["Zr", 0.6223, 0.8206, 0.4824], ["O", 0.0457, 0.1104, 0.3993], ["O", 0.9776, 0.5884, 0.6563], ["Sc", 0.1001, 0.0162, 0.6797], ["O", 0.7422, 0.0162, 0.6004], ["Sc", 0.8703, 0.93, 0.5923], ["Sc", 0.6137, 0.8899, 0.671], ["Zr", 0.1448, 0.2716, 0.5856], ["O", 0.5459, 0.8924, 0.4238], ["Zr", 0.5848, 0.0753, 0.5782], ["O", 0.0894, 0.7182, 0.4762], ["H", 0.2215, 0.4625, 0.208], ["H", 0.9381, 0.6867, 0.2883], ["H", 0.1969, 0.6747, 0.237], ["H", 0.62, 0.6287, 0.2046], ["H", 0.9939, 0.6617, 0.818], ["H", 0.1741, 0.1918, 0.7693], ["H", 0.4256, 0.4232, 0.7908], ["H", 0.4977, 0.1182, 0.9098]]}, "definitions": "The barrier for holes is the channel's valence edge less the insulator's, and that for electrons is the insulator's conduction edge less the channel's. By our own rule, the glass's valence edge passes over one filled level for every 20 anions, which in oxides usually puts it 0.2 to 0.7 eV under the highest, and with nitrogen can put it further. Its conduction edge passes over up to as many empty levels that are spread over fewer than ten atoms.", "run_times": ["r²SCAN and HSE06 on the channel in our DFT code, 2 runs (3 to 12 atoms): 8 to 30 s each on 16 vCPUs (AMD EPYC, Intel Xeon).", "melt, quench and vibrations of the glass with PET-MAD, 6 runs (108 atoms): 1,836 to 2,384 s each on 4 vCPUs (AMD EPYC).", "r²SCAN relaxation of the glass in our DFT code, 6 runs (108 atoms): 117 to 609 s each on 16 vCPUs (AMD EPYC, Intel Xeon).", "levels of the glass in our DFT code, once with HSE06 and twice with dielectric-dependent PBE0, 6 runs (108 atoms): 247 to 283 s each on 16 vCPUs (AMD EPYC).", "melt and quench of the film with PET-MAD, 16 runs (128 atoms): 1,323 to 2,330 s each on 4 vCPUs (AMD EPYC).", "relaxation of the sheet on the film with PET-MAD and D3, 16 runs (164 atoms): 304 to 668 s each on 4 vCPUs (AMD EPYC).", "r²SCAN+rVV10 relaxation of the stack in our DFT code, 16 runs (164 atoms): 57 to 151 s each on 16 vCPUs (AMD EPYC, Intel Xeon)."]}